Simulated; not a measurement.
{"fragment": "CH3CHCH2", "formula": "C3H6", "face": "C49-TiSi₂(021)", "about": "Part of a network of reactions for the thermal atomic layer deposition of TiSi2 on itself. The slab was cut from the crystal at rev-vdW-DF2's lattice (a = 3.537, b = 13.585, c = 3.572 Å), and is 8.6 Å thick, with its lowest 56% of atoms held and Si outermost. In rev-vdW-DF2 it had the lowest surface energy, by only 0.1%, of 34 endings of 9 low-index faces that aren't polar, each in its smallest cell, at chemical potentials midway between those of the film's equilibria with its two neighbouring solids. In rev-vdW-DF2's tests of this slab with Cl, CO and an adatom, a finer k-mesh than the energies' moved an energy of adsorption by up to 0.010 eV (0.7%), a wider cell (where the site was the same) by 0.01 eV (0.8%), and more held layers by 0.04 eV (3.3%), where the percentages are of those energies' mean size. By rev-vdW-DF2's static energies this ending would take up more Si even at the film's Si-poor limit, so a lone fragment here binds to a face that would probably be partly covered. The solid TiSi2 of a cycle's reactions is the usual form, against which this one's static energy is -0.015 eV an atom in rev-vdW-DF2. The film is taken to be this form of the crystal, though it may grow in another, or be amorphous.", "method": "Plane-wave PAW DFT. rev-vdW-DF2 made the structures and vibrations, from starts that learned potentials proposed, and r²SCAN+rVV10, optB88-vdW and RPBE are single points on those structures. optB88-vdW is close kin to rev-vdW-DF2, so their agreement shows little, and RPBE has no dispersion, so it binds large fragments too weakly. A star marks what is adsorbed. Each fragment is alone in its cell on a clean face, where a film that grows is crowded and rough. Energies are electronic, with no zero-point energy unless they say so. The slab is Ti30Si60, with its lowest 50 atoms held, in a cell of 1.36 nm² by 25 Å, with a dipole correction. Its k-mesh is 2×2 shifted for structures and 3×3 for energies, which are extrapolated from a Gaussian smearing of 0.2 eV. Each energy had a search for lower electronic states. rev-vdW-DF2's also tested for a magnet, and the other methods have spin only where it found one. Free molecules and solids were relaxed in rev-vdW-DF2 too, in cells and meshes of their own, and each method has one cutoff for them and the slab. Atoms count as bonded within 1.22 times the sum of their covalent radii plus 0.1 Å, and hollows of different stacking aren't told apart. Wavenumbers are with the slab held still, so by the reduced mass the stretch of a bond to one of its atoms is too low, by up to about half where that atom is much the lighter.", "search": "The learned potential PET-MAD relaxed 112 starts, which were made by docking it at random sites. It then tried 64 changes to the lowest. Another learned potential relaxed 144 more starts. DFT relaxed 4 of the proposed structures.", "known_errors": ["Against 9 binding energies of H, O and small molecules on Ru, Rh and Ir, derived from measurements, the mean absolute error was 0.33 eV (29% of the mean size) in rev-vdW-DF2, 0.49 (43%) in r²SCAN+rVV10, 0.33 (29%) in optB88-vdW and 0.29 (25%) in RPBE. In rev-vdW-DF2, all of them were too strong. RPBE's error is mostly that of NH₃ and two alkanes, which it binds too weakly or not at all. In rev-vdW-DF2, 7 differences between them of over 0.2 eV (0.61 on average) were 25% off, and 100% had the right sign. So rev-vdW-DF2 missed our pass mark (0.2 eV and 25%, with differences under 50% off and 85% right in sign). Trends between faces are barely tested. No measured case had a halogen, a precursor or a large ligand, or was on Mo or a compound.", "A random 75 early fragments were searched again, about three times as hard and from another seed. In rev-vdW-DF2 that found a state over 0.1 eV lower (3% of a mean formation energy) in 6 of them, by at most 0.8 eV. The larger ones among them had had about 50 to 65 starts on PET-MAD, where later ones have 112."], "adsorption_energy_eV": {"reaction": "CH3CHCH2(g) → CH3CHCH2*", "rev-vdW-DF2": -1.12, "r²SCAN+rVV10": -1.32, "optB88-vdW": -1.09, "RPBE": -0.3, "range": "1.02 eV, 107% of their mean size (0.23 eV without RPBE)", "signs": "agree"}, "formation_energy_eV": {"reaction": "3 CH4(g) → CH3CHCH2* + 3 H2(g)", "rev-vdW-DF2": 1.71, "r²SCAN+rVV10": 1.84, "optB88-vdW": 1.71, "RPBE": 2.74, "range": "1.03 eV, 52% of their mean size (0.13 eV without RPBE)", "signs": "agree"}, "desorption": {"about": "Whole, by detailed balance with an ideal gas, assuming that every collision sticks with no barrier, on 15 sites a nm². It may react sooner. The adsorbate's atoms vibrate harmonically on a rigid slab, with imaginary modes and those under 50 cm⁻¹ raised to that, which understates the entropy of what is loosely bound.", "°C": [200, 300, 400], "rev-vdW-DF2_zero_point_change_on_adsorbing_eV": 0.03, "free_energy_of_adsorption_at_10_Pa_eV": {"rev-vdW-DF2": [0.21, 0.48, 0.75], "r²SCAN+rVV10": [0.01, 0.28, 0.55], "optB88-vdW": [0.24, 0.51, 0.78]}, "log10_rate_constant_per_s": {"rev-vdW-DF2": [6.3, 8.3, 9.6], "r²SCAN+rVV10": [4.2, 6.5, 8.1], "optB88-vdW": [6.7, 8.6, 9.9], "range": [2.5, 2.1, 1.8]}, "unbound_at_this_structure_or_too_weakly_bound_for_a_rate_in": ["RPBE"]}, "in_rev-vdW-DF2": {"bonded": "C to 1 Si (×2)", "bonds_to_the_slab_Å": {"C1–Si(s)": [1.98], "C4–Si(s)": [1.96]}, "own_bonds_Å": {"C1–H2": 1.1, "C1–H3": 1.1, "C1–C4": 1.56, "C4–H5": 1.12, "C4–C6": 1.53, "C6–H7": 1.1, "C6–H8": 1.1, "C6–H9": 1.1}, "bader_charge_e": -1.14, "bader_charges_e": {"C1": -0.59, "H2": 0.02, "H3": 0.01, "C4": -0.58, "H5": -0.04, "C6": 0.03, "H7": 0.0, "H8": -0.0, "H9": 0.01}, "work_function_eV": {"clean": 4.95, "with_it": 4.51}, "largest_move_of_a_slab_atom_Å": 0.26, "wavenumbers_cm-1": "64 95 161 249 272 340 442 568 678 833 939 1002 1025 1059 1133 1197 1227 1356 1377 1434 1439 2685 2909 2920 2959 2985 2996", "poses_and_their_eV_above_it_on_the_structures_mesh": [["C to 1 Si (×2)", 0.0], ["C to 1 Si (×2)", 0.02]], "structure_Å": "C1 0.00 0.00 1.33; H2 -0.48 -0.76 1.97; H3 0.93 0.31 1.85; C4 -0.97 1.22 1.20; H5 -0.31 2.13 1.09; C6 -1.81 1.43 2.46; H7 -1.17 1.52 3.35; H8 -2.49 0.58 2.62; H9 -2.42 2.34 2.38; Si(s) 0.39 -0.99 -0.33; Si(s) -2.07 1.06 -0.41"}, "run_times": ["a search for a fragment's poses with the learned potential PET-MAD (99 atoms): 1,427 s on 16 vCPUs (Intel Xeon).", "relaxations with a learned potential, and not DFT (99 atoms): 21 s on one shared H100.", "rev-vdW-DF2 relaxation of a slab, 5 runs (90 to 99 atoms): 52 to 297 s each on 16 vCPUs (AMD EPYC, Intel Xeon).", "rev-vdW-DF2 single point on a slab, with a search for lower electronic states, 3 runs (90 to 99 atoms): 31 to 482 s each on 16 vCPUs (AMD EPYC, Intel Xeon).", "r²SCAN+rVV10 single point on a slab, with a search for lower electronic states, 2 runs (90 to 99 atoms): 119 to 167 s each on 16 vCPUs (AMD EPYC).", "optB88-vdW single point on a slab, with a search for lower electronic states, 2 runs (90 to 99 atoms): 33 to 55 s each on 16 vCPUs (AMD EPYC).", "RPBE single point on a slab, with a search for lower electronic states, 2 runs (90 to 99 atoms): 44 to 87 s each on 16 vCPUs (AMD EPYC, Intel Xeon).", "rev-vdW-DF2 force constants of an adsorbate by finite differences in the DFT code, 2 runs (99 atoms): 397 to 520 s each on 16 vCPUs (AMD EPYC, Intel Xeon)."]}